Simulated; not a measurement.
{"formula": "CaPt2Al4", "space_group": "Pnma", "property": "optical response and colour of a metal", "method": {"name": "r²SCAN", "program": "dft", "known_error": "In our tests on 21 metals, its reflectance near 633 nm missed the measured one by 4 percentage points in the median, but by 19 to 28 in copper, TiN and AuAl₂, and in an earlier test by 38 in VN."}, "notes": ["The spectrum is that of independent particles, without local fields or spin–orbit coupling. The free electrons' damping isn't calculated, but taken as 0.1 eV. The transitions between bands are smeared by 0.1 eV, and their lifetimes, which would smooth peaks and dips, are left out.", "A reflectance is a flat surface's at normal incidence, and the colour is that of its mirror reflection in daylight. They and ε are means over polarisations. The film is free-standing and has that mean ε, and the sunlight is AM1.5G. The sphere is far smaller than the wavelength, and a value for a range is a mean over photon energy. The dip is the lowest clear local minimum from 390 to 750 nm, and its place is only rough.", "The lowest plasmon is taken as the first energy at which ε₁ rises through zero with an ε₂ under 2, or under 5 if that zero is sharp. The strongest peak of energy loss can lie far higher. Over 8 eV ε₁ often grazes zero, so the plasmon can be many eV wide, and another zero could have counted. Its energy hasn't been tested against measurement."], "values": {"unscreened_plasma_energy_of_free_electrons_eV": 4.26, "least_unscreened_plasma_energy_over_polarisations_eV": 2.22, "polarisation_of_plasmon_and_onset": "along b", "lowest_plasmon_eV": 16.09, "interband_onset_eV": null, "reflectance_percent": {"450 nm": 38, "550 nm": 66, "633 nm": 72, "650 nm": 73}, "permittivity_at_633_nm": {"ε1": -13, "ε2": 12}, "dip_in_reflectance": {"wavelength_nm": 430, "reflectance_percent": 35}, "interband_ε2": {"0.5 eV": 97, "0.75 eV": 70, "1 eV": 48, "1.25 eV": 35, "1.5 eV": 24, "2 eV": 11, "3 eV": 7.6, "5 eV": 7.2}, "plasmonic_quality_−ε1/ε2_at_633_nm": 1.1, "colour_CIELAB": {"L*": 85, "a*": -3, "b*": 25, "C*": 25}, "sunlight_absorbed_by_an_opaque_piece_percent": 32, "daylight_through_a_10_nm_film_percent": 40, "width_of_hyperbolic_range_eV": 0.0, "absorption_of_a_small_sphere_in_water_um2_per_um3": {"400 to 700 nm": 28, "700 to 1350 nm": 3.3}, "mean_interband_ε2_from_800_to_2500_nm": 52}, "structure": {"cell": {"a": 17.064, "b": 4.293, "c": 6.682}, "sites": [["Ca", "4c", 0.1413, 0.25, 0.0233], ["Pt", "4c", 0.2154, 0.25, 0.5391], ["Pt", "4c", 0.4634, 0.25, 0.7487], ["Al", "4c", 0.0686, 0.25, 0.4832], ["Al", "4c", 0.3056, 0.25, 0.2375], ["Al", "4c", 0.3145, 0.25, 0.8349], ["Al", "4c", 0.4663, 0.25, 0.3529]], "relaxed_in": "r²SCAN", "starting_structure": "a calculated one from the Alexandria database"}, "ground_state": {"method": "r²SCAN", "program": "dft", "energy_above_hull_meV_per_atom": 55, "magnetic_order": "none"}, "notes_on_the_results": {"notes": ["The free electrons' plasma energy is 4.26 eV (2.2 along a, 6.1 along b and 3.5 along c). The plasmon is given for light polarised along b, where the crystal conducts best. That polarisation's ε₁ first rises through zero at 2.72 eV, but with an ε₂ of 4.1 that is too damped to count as a plasmon. With such a loss a zero counts only if its width is under a fifth of its energy, and this one's width is 0.58 eV. The lowest zero that is sharp, or has little loss, is the plasmon at 16.09 eV.", "Up to 8 eV, the mean ε₂ of the transitions between bands has a local peak of 11 at 4.1 eV. For light polarised along b, the ε₂ of the transitions between bands is already over 1 at 0.3 eV, the lowest energy that is looked at, so no onset is given. A clear window, in which it stays under 1 just above the plasmon, is looked for only where the plasmon lies under 5 eV.", "At 633 nm, depending on the polarisation, it reflects 73% along a, 74% along b and 70% along c, a contrast of 4 points.", "Between 0.5 and 5 eV, a small sphere of it in water absorbs with its most prominent peak at 2.55 eV, where its cross-section for each volume is 46 μm² per μm³ and ε is −2.7 + 3.9i for the polarisation that absorbs most. By 5 eV that cross-section has risen further, to 73. The sphere's plasmon needs ε₁ near −3.5 and a small ε₂.", "From 2.73 eV to 3.60 eV, ε₁ is negative for one polarisation and positive for another, and that is the widest of several such stretches. But to count as hyperbolic it has to be larger in size than ε₂ in both, and no such range is 0.05 eV wide. Within that stretch it comes nearest at 2.83 eV, where ε is 0.16 + 7.6i along a, 1.3 + 4.8i along b and −1.9 + 7.2i along c."]}, "run_times": {"this_property": ["r²SCAN single point with independent-particle optics (28 atoms, 120 k-points, 328 bands, k·p interpolation between the k-points): 2.3 min on 16 vCPUs (Intel Xeon)."]}}